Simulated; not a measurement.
{"material": "amorphous TeO₂", "defect": "interstitial C", "method": "These results are calculated by density functional theory, in the hybrid HSE06 unless a key names another functional. The film is modelled by 6 periodic cells, with no surface, which were chosen from 8 for a low energy and a wide gap. First the learned potential PET-MAD-S 1.6 quenched them from the melt at about 50 K/ps, with springs to keep hot anions from pairing. r²SCAN then aged each by keeping whichever of over 100 local disturbances lowered it, and r²SCAN+rVV10 relaxed it to zero stress. Plain r²SCAN then relaxed its atoms once more. Each site is a random hollow of a cell. The film only relaxes about the defect, and isn't melted or annealed with it, so an impurity that was there during growth may be bonded otherwise. The search can move the defect by a bond or more, and to another place at each charge. Our plane-wave PAW DFT code relaxed each charge at fixed volume and spin, first in r²SCAN (500 eV) from distorted starts and from the neighbouring charges' structures, and then in HSE06 (450 eV) from the best of those, at Γ. Spin–orbit coupling and zero-point motion are left out. Charged cells have Kumagai and Oba's correction, and vertical levels that of Gake et al., both in our own code, with the film's dielectric constants from perturbation theory in r²SCAN, at Γ in one to three of its cells.", "known_error": "In our tests, mostly on vacancies, H and main-group guests in oxides and nitrides, a site's thermodynamic level in HSE06 moved by 0.05 eV in VASP at the same structures (root mean square), by 0.2 in a cell four times as large, and by 0.2 with 60% more starts, which moved a mean of six sites by 0.1. Most hardly moved, and a few by 1 eV or more. Those starts moved HSE06's vertical levels by 0.4 eV, and formation energies in both HSE06 and r²SCAN by 0.2, apart from two sites in Si₃N₄. Where we compared them, HSE06's gaps of such cells lay from about 1.5 eV under measured ones (SiO₂ and AlN) to about 1 over (Nb₂O₅), so whether a level near an edge is in a real film's gap isn't settled.", "check_against_measurements": "In HSE06, eleven vertical levels in amorphous oxides were 0.9 eV from measured absorption, photoemission and detrapping energies (root mean square), which misses our bar of 0.6, though an absorption also has the attraction that these leave out. The error in a change was 1.2 eV, against 2.1 for predicting none. HSE06's thermodynamic levels in two silicate glasses failed against redox potentials in melts: under 80% of pairs were in order, and changes were worse than predicting none. A melt compensates each charge and these cells don't, and the errors follow the defect's charge, by about 1 eV for each unit.", "definitions": "A level is the Fermi level at which two relaxed charges are equal in energy, whatever barrier lies between them. A vertical level keeps the atoms of its first charge, and has no attraction between electron and hole. Each method's edges are its own highest filled and lowest empty levels of the same cell with nothing added. They can be tail states, and they and the film's own traps can lie on the miscoordinated atoms that a fast quench leaves. U is the level at which a charge gains an electron less that at which it loses one. It is given only at sites where every carrier is on or beside the defect, and the spin on the C changes in both steps with no bond between anions made or broken, so its mean needn't be the difference of the mean levels. A carrier counts as spread if under about half of it lies in a sphere of 15 atoms' volume. So small a cell can't hold a shallow, hydrogen-like state. A state with no unpaired electron is spin-restricted. Each method has its own state of each charge, which is the lowest that it found, except that one with a spread carrier has to be 0.7 eV lower to count, and one with a carrier trapped elsewhere 0.5 eV. Charges that weren't tried can be lower, as the film itself can trap further carriers. A bond is any contact within 0.45 Å of the covalent radii's sum that no third atom bridges at over 80°. Formation energies have the Fermi level at the method's own valence edge, and exchange atoms with graphite. They leave out what the glass itself gained, where undoing the defect shows a gain. If the C held all the change, its formal valence would be the charge. An atom's spin or share is that in its Voronoi cell.", "charges_tried": ["+4", "+3", "+2", "+1", "0", "−1", "−2", "−3", "−4"], "site": "2 of 6", "place_angstrom": [1.17, 9.31, 9.89], "the_host_cells_atoms_by_number_of_bonds_in_r2scan": {"O": {"1": 3, "2": 61, "3": 4}, "Te": {"3": 4, "4": 23, "5": 7}}, "structure_before_relaxing_made_from_the_r2scan_host": {"lattice_angstrom": [[11.875, -0.274, -0.096], [-0.276, 11.321, -0.369], [-0.094, -0.368, 12.148]], "positions_angstrom": {"O1": [9.17, 8.44, 3.34], "O2": [10.8, 4.76, 4.4], "O3": [7.98, 9.29, 10.76], "O4": [1.72, 1.35, 4.71], "O5": [10.44, 8.82, 9.7], "O6": [8.08, 7.05, 5.63], "O7": [1.74, 7.91, 6.35], "O8": [5.51, 1.97, 8.51], "O9": [10.52, 5.66, -0.03], "O10": [5.07, 6.72, 0.19], "O11": [6.28, 2.93, 11.0], "O12": [9.37, 10.06, 1.0], "O13": [4.17, 10.46, 2.33], "O14": [7.7, 7.61, 0.22], "O15": [1.58, 10.62, 2.7], "O16": [9.9, 0.14, 11.17], "O17": [0.99, 3.22, 6.39], "O18": [2.23, 3.52, 2.5], "O19": [8.88, -0.44, 8.78], "O20": [7.36, 4.9, 0.74], "O21": [0.76, 5.77, 2.8], "O22": [0.25, 9.66, 0.37], "O23": [8.53, 2.53, 0.25], "O24": [11.3, 3.49, 1.81], "O25": [9.16, 2.51, 4.29], "O26": [6.37, 0.88, 1.3], "O27": [0.35, 1.1, 0.58], "O28": [8.55, 2.21, 9.59], "O29": [0.3, 5.45, 7.47], "O30": [3.61, 11.14, 4.86], "O31": [8.28, 4.85, 3.25], "O32": [1.96, 0.86, 10.49], "O33": [6.3, 7.31, 8.41], "O34": [2.4, 10.84, -0.3], "O35": [9.06, -0.07, 3.71], "O36": [6.24, 4.85, 7.01], "O37": [5.52, 9.55, 0.29], "O38": [9.56, 2.47, 6.93], "O39": [11.2, 7.95, 7.11], "O40": [9.17, 9.71, 5.78], "O41": [3.91, 3.78, 5.82], "O42": [6.52, 9.47, 6.56], "O43": [0.54, 4.77, 10.27], "O44": [11.07, 10.39, 7.67], "O45": [6.29, 0.84, 3.87], "O46": [3.74, 2.68, 10.6], "O47": [1.04, 10.4, 5.82], "O48": [3.45, 1.93, 0.84], "O49": [1.85, 7.15, 0.04], "O50": [6.03, 10.06, 9.38], "O51": [10.93, 2.6, 11.46], "O52": [3.94, 6.44, 6.24], "O53": [4.9, 3.08, 2.72], "O54": [6.54, 3.3, 4.79], "O55": [8.67, 6.76, 9.83], "O56": [5.05, 7.75, 4.2], "O57": [4.21, 10.77, 7.48], "O58": [4.13, 5.55, 2.65], "O59": [2.5, 7.72, 3.89], "O60": [6.91, 4.81, 9.49], "O61": [3.84, 7.98, 10.49], "O62": [1.45, 7.14, 9.38], "O63": [10.05, 4.32, 8.85], "O64": [6.67, 6.88, 2.59], "O65": [2.94, 1.52, 7.27], "O66": [0.37, 8.28, 2.51], "O67": [1.61, 5.4, 5.06], "O68": [11.09, 0.78, 5.24], "Te69": [2.08, 4.7, 6.76], "Te70": [0.09, 4.82, 0.13], "Te71": [6.03, 10.66, 1.96], "Te72": [0.67, 7.16, 4.13], "Te73": [8.23, 6.32, 1.64], "Te74": [4.78, 7.26, 2.29], "Te75": [3.58, 8.12, 5.48], "Te76": [1.05, 1.15, 6.46], "Te77": [11.56, 5.77, 9.03], "Te78": [0.85, 9.36, 7.4], "Te79": [3.68, 0.81, 11.28], "Te80": [3.72, 3.85, 1.44], "Te81": [10.1, 9.98, 2.67], "Te82": [9.26, 0.92, 5.47], "Te83": [10.19, 2.45, 8.7], "Te84": [7.76, 8.7, 4.92], "Te85": [10.34, 1.6, 0.57], "Te86": [5.13, 3.48, 9.51], "Te87": [4.66, 0.97, 6.77], "Te88": [5.34, 4.9, 5.34], "Te89": [9.64, 9.16, 7.8], "Te90": [7.59, 5.99, 8.17], "Te91": [9.02, 4.38, 4.88], "Te92": [9.47, 8.36, -1.06], "Te93": [6.72, 2.46, 2.99], "Te94": [8.04, -0.22, 10.44], "Te95": [0.83, -0.55, 11.47], "Te96": [0.47, 3.98, 3.51], "Te97": [8.08, 3.63, 11.23], "Te98": [1.73, 9.13, 1.4], "Te99": [5.32, 9.12, 7.94], "Te100": [5.81, 7.73, 11.31], "Te101": [2.72, 6.45, 10.64], "Te102": [3.21, 0.54, 3.6], "C103": [1.17, 9.31, 9.89]}}, "gap_in_hse06_ev": 3.9, "gap_in_r2scan_ev": 3.06, "levels": [{"charges": "+4/+3", "above_valence_edge_in_hse06_ev": 2.75, "below_conduction_edge_in_hse06_ev": 1.14, "above_valence_edge_in_r2scan_ev": 2.3, "notes_on_hse06": ["Here the spin changes on the atoms beside the C, and hardly on the C itself."]}, {"charges": "+3/+2", "above_valence_edge_in_hse06_ev": 1.14, "below_conduction_edge_in_hse06_ev": 2.75, "above_valence_edge_in_r2scan_ev": 0.72, "notes_on_hse06": ["Here the spin changes on the atoms beside the C, and hardly on the C itself."]}, {"charges": "+2/+1", "above_valence_edge_in_hse06_ev": 2.77, "below_conduction_edge_in_hse06_ev": 1.12, "above_valence_edge_in_r2scan_ev": 2.23, "notes_on_hse06": ["Here the spin changes on the atoms beside the C, and hardly on the C itself."]}, {"charges": "+1/0", "above_valence_edge_in_hse06_ev": 1.36, "below_conduction_edge_in_hse06_ev": 2.54, "above_valence_edge_in_r2scan_ev": 0.94, "notes_on_hse06": ["Here the spin changes on the atoms beside the C, and hardly on the C itself."]}, {"charges": "0/−1", "above_valence_edge_in_hse06_ev": 2.91, "below_conduction_edge_in_hse06_ev": 0.98, "above_valence_edge_in_r2scan_ev": 2.29, "notes_on_hse06": ["Here a carrier lies mainly on the film's atoms beyond the defect's first neighbours at charge −1, in a trap that the film has anyway or that the defect made."]}, {"charges": "−1/−2", "above_valence_edge_in_hse06_ev": 1.96, "below_conduction_edge_in_hse06_ev": 1.93, "above_valence_edge_in_r2scan_ev": 1.52, "notes_on_hse06": ["Here a carrier lies mainly on the film's atoms beyond the defect's first neighbours at charge −1 and −2, in a trap that the film has anyway or that the defect made."]}, {"charges": "−2/−3", "above_valence_edge_in_hse06_ev": 3.05, "below_conduction_edge_in_hse06_ev": 0.85, "above_valence_edge_in_r2scan_ev": 2.54, "notes_on_hse06": ["Here a carrier lies mainly on the film's atoms beyond the defect's first neighbours at charge −2 and −3, in a trap that the film has anyway or that the defect made."]}, {"charges": "−3/−4", "above_valence_edge_in_hse06_ev": 2.43, "below_conduction_edge_in_hse06_ev": 1.46, "above_valence_edge_in_r2scan_ev": 1.89, "notes_on_hse06": ["Here a carrier lies mainly on the film's atoms beyond the defect's first neighbours at charge −3 and −4, in a trap that the film has anyway or that the defect made."]}, {"charges": "+4/+2", "above_valence_edge_in_hse06_ev": 1.95, "below_conduction_edge_in_hse06_ev": 1.95, "above_valence_edge_in_r2scan_ev": 1.51}, {"charges": "+2/0", "above_valence_edge_in_hse06_ev": 2.06, "below_conduction_edge_in_hse06_ev": 1.83, "above_valence_edge_in_r2scan_ev": 1.59}, {"charges": "0/−2", "above_valence_edge_in_hse06_ev": 2.44, "below_conduction_edge_in_hse06_ev": 1.46, "above_valence_edge_in_r2scan_ev": 1.91, "notes_on_hse06": ["Here a carrier lies mainly on the film's atoms beyond the defect's first neighbours at charge −2, in a trap that the film has anyway or that the defect made."]}, {"charges": "−2/−4", "above_valence_edge_in_hse06_ev": 2.74, "below_conduction_edge_in_hse06_ev": 1.15, "above_valence_edge_in_r2scan_ev": 2.21, "notes_on_hse06": ["Here a carrier lies mainly on the film's atoms beyond the defect's first neighbours at charge −2 and −4, in a trap that the film has anyway or that the defect made."]}], "vertical_levels": [{"from_charge": "+3", "to_charge": "+4", "above_valence_edge_in_hse06_ev": -0.18, "below_conduction_edge_in_hse06_ev": 4.08, "notes_on_hse06": ["Here it lies within the valence band."]}, {"from_charge": "+3", "to_charge": "+2", "above_valence_edge_in_hse06_ev": 2.17, "below_conduction_edge_in_hse06_ev": 1.73}, {"from_charge": "+2", "to_charge": "+3", "above_valence_edge_in_hse06_ev": 0.22, "below_conduction_edge_in_hse06_ev": 3.68}, {"from_charge": "+1", "to_charge": "0", "above_valence_edge_in_hse06_ev": 2.6, "below_conduction_edge_in_hse06_ev": 1.3}, {"from_charge": "0", "to_charge": "+1", "above_valence_edge_in_hse06_ev": 0.31, "below_conduction_edge_in_hse06_ev": 3.58}], "states_in_hse06": [{"charge": "+4", "unpaired_electrons": 0, "lowest_of_the_charges_tried_at_fermi_levels": "below 1.95 eV", "formation_energy_in_r2scan_ev": -5.22, "correction_included_in_hse06_ev": 0.79, "bonds_of_the_added_C": "O at 1.22, O at 1.28, O at 1.34 Å", "unpaired_electrons_tried_in_either_method": [0], "starts": {"HSE06": 1, "r²SCAN": 12}, "largest_force_ev_per_angstrom": 0.029, "relaxed_positions_of_atoms_that_moved_over_0.15_angstrom": {"O1": [9.42, 8.33, 3.83], "O3": [8.0, 9.0, 10.83], "O4": [1.85, 1.44, 4.68], "O5": [13.22, 8.63, 9.81], "O6": [8.1, 7.11, 5.94], "O7": [1.69, 7.97, 6.08], "O8": [5.58, 1.84, 8.6], "O9": [10.71, 5.88, -0.23], "O10": [4.91, 6.51, 0.07], "O11": [6.05, 3.17, 11.07], "O12": [9.12, 9.04, 1.23], "O14": [8.06, 6.95, -0.12], "O17": [1.11, 3.24, 6.49], "O19": [9.24, 0.05, 8.63], "O20": [7.55, 4.65, 0.99], "O22": [0.04, 9.74, 0.55], "O23": [8.26, 2.38, -0.3], "O25": [9.05, 2.53, 4.14], "O26": [6.36, 1.02, 1.45], "O27": [0.14, 1.19, 0.77], "O28": [8.6, 2.33, 9.37], "O31": [8.05, 5.07, 3.49], "O32": [1.71, 0.9, 10.67], "O33": [6.4, 7.31, 8.58], "O34": [2.14, 10.93, -0.07], "O35": [9.12, -0.25, 3.57], "O37": [5.71, 9.83, 0.16], "O38": [9.63, 2.51, 6.72], "O39": [11.25, 8.19, 7.19], "O40": [9.31, 9.79, 6.05], "O42": [6.81, 9.52, 6.88], "O43": [0.45, 4.62, 10.12], "O44": [11.41, 10.57, 7.93], "O46": [3.62, 2.61, 10.49], "O47": [0.89, 10.49, 5.66], "O49": [2.1, 6.36, 0.13], "O50": [5.71, 9.67, 9.57], "O51": [10.7, 2.73, 11.45], "O53": [4.78, 2.99, 2.82], "O54": [6.43, 3.25, 4.89], "O55": [8.98, 6.79, 9.56], "O56": [5.1, 7.75, 4.04], "O57": [4.36, 10.66, 7.48], "O58": [4.32, 5.49, 2.67], "O59": [2.5, 7.6, 3.72], "O61": [3.2, 7.88, 10.64], "O62": [1.8, 6.8, 9.36], "O63": [10.04, 4.38, 8.64], "O64": [6.72, 7.1, 2.2], "O65": [2.92, 1.3, 7.32], "O68": [11.15, 0.89, 4.99], "Te70": [0.14, 4.87, -0.09], "Te73": [8.32, 6.19, 1.82], "Te75": [3.57, 8.1, 5.27], "Te78": [1.0, 9.45, 7.22], "Te79": [3.49, 0.81, 11.29], "Te81": [10.11, 9.66, 2.63], "Te82": [9.33, 0.9, 5.2], "Te83": [10.29, 2.5, 8.44], "Te84": [7.93, 8.72, 5.14], "Te85": [10.31, 1.82, 0.66], "Te86": [5.03, 3.39, 9.42], "Te89": [9.85, 9.56, 7.89], "Te92": [9.43, 7.97, -0.92], "Te94": [8.26, 0.6, 10.23], "Te95": [0.63, -0.49, 11.63], "Te97": [7.85, 3.82, 11.25], "Te98": [1.59, 9.21, 1.46], "Te99": [5.34, 8.96, 7.82], "Te100": [6.19, 8.37, 10.94], "Te101": [3.37, 5.91, 11.07], "C103": [2.05, 7.91, 9.95]}}, {"charge": "+3", "unpaired_electrons": 1, "carriers": "on or beside the defect", "formation_energy_in_r2scan_ev": -2.91, "correction_included_in_hse06_ev": 0.53, "bonds_of_the_added_C": "O at 1.22, O at 1.28, O at 1.35 Å", "atoms_with_most_spin": [{"atom": "Te101", "spin": 0.54, "from_the_added_atom_angstrom": 2.6, "bonds": "O at 1.86, O at 2.01, O at 2.29 Å"}, {"atom": "O10", "spin": 0.17, "from_the_added_atom_angstrom": 3.8, "bonds": "Te at 1.86, Te at 2.34 Å"}], "other_minima": [{"uncorrected_energy_over_this_in_hse06_ev": -0.39, "unpaired_electrons": 1, "carriers": "some trapped elsewhere in the film"}], "unpaired_electrons_tried_in_either_method": [1], "starts": {"HSE06": 2, "r²SCAN": 22}, "largest_force_ev_per_angstrom": 0.026, "relaxed_positions_of_atoms_that_moved_over_0.15_angstrom": {"O1": [9.21, 8.48, 3.65], "O2": [10.75, 4.8, 4.26], "O3": [8.18, 9.05, 10.85], "O4": [2.09, 1.58, 4.58], "O5": [10.66, 9.27, 10.4], "O6": [7.86, 7.04, 5.71], "O7": [1.52, 7.64, 6.45], "O8": [5.63, 1.76, 8.61], "O9": [10.07, 5.55, 0.57], "O10": [4.71, 6.57, 0.11], "O11": [6.2, 3.14, 10.98], "O12": [9.51, 9.84, 1.16], "O13": [4.48, 10.31, 2.46], "O14": [7.97, 7.42, 0.08], "O15": [1.97, 10.95, 2.36], "O16": [9.76, 0.46, 10.84], "O17": [1.08, 2.87, 6.82], "O19": [8.56, 0.01, 8.46], "O22": [0.95, 10.06, -0.1], "O23": [8.47, 2.61, 0.01], "O26": [6.53, 0.89, 1.43], "O27": [0.2, 1.13, 0.09], "O28": [8.39, 2.49, 9.54], "O29": [0.42, 4.98, 7.91], "O30": [3.5, 11.0, 4.96], "O31": [8.13, 4.81, 3.35], "O32": [2.37, 0.47, 10.68], "O33": [6.65, 7.38, 8.44], "O34": [3.63, 10.74, -0.1], "O35": [9.25, -0.09, 3.91], "O36": [6.14, 4.96, 6.86], "O37": [5.99, 9.49, 0.41], "O38": [10.16, 3.01, 6.56], "O39": [10.83, 8.12, 7.22], "O40": [8.93, 9.73, 5.98], "O42": [6.34, 9.45, 6.63], "O43": [0.07, 5.72, 10.78], "O44": [10.87, 10.73, 7.48], "O47": [0.21, 9.43, 5.0], "O48": [3.63, 1.95, 0.91], "O49": [2.81, 8.05, -1.13], "O50": [5.91, 9.59, 9.64], "O51": [10.91, 2.89, 11.45], "O52": [3.72, 6.29, 6.12], "O53": [5.07, 3.18, 2.75], "O55": [9.53, 6.86, 9.96], "O56": [4.8, 7.69, 4.23], "O57": [4.19, 10.6, 7.76], "O59": [2.22, 7.8, 3.85], "O60": [6.88, 4.86, 9.31], "O61": [2.54, 6.67, 9.11], "O62": [1.69, 8.74, 9.33], "O63": [10.04, 4.61, 8.8], "O64": [6.53, 6.99, 2.45], "O65": [3.22, 1.54, 7.24], "O66": [-0.21, 8.36, 2.46], "O67": [1.56, 5.11, 5.14], "O68": [11.46, 0.94, 5.11], "Te69": [2.48, 4.74, 6.66], "Te70": [-0.17, 5.03, 0.44], "Te71": [6.32, 10.62, 2.05], "Te72": [0.29, 7.42, 3.98], "Te73": [8.22, 6.19, 1.75], "Te75": [3.26, 8.02, 5.45], "Te76": [1.41, 1.12, 6.25], "Te77": [11.16, 6.14, 9.13], "Te78": [0.53, 9.29, 6.85], "Te79": [4.04, 0.81, 11.4], "Te81": [10.32, 9.81, 2.83], "Te82": [9.63, 1.0, 5.43], "Te83": [11.21, 3.18, 8.08], "Te85": [10.34, 1.75, 0.33], "Te87": [4.86, 0.69, 6.98], "Te88": [5.47, 4.76, 5.07], "Te89": [9.43, 9.65, 7.85], "Te90": [7.53, 5.86, 7.86], "Te92": [9.81, 8.43, -0.58], "Te94": [8.01, 0.74, 10.09], "Te95": [0.61, -0.49, 10.93], "Te97": [8.03, 3.82, 11.12], "Te98": [2.5, 9.75, 0.94], "Te99": [5.25, 8.88, 8.03], "Te100": [6.53, 8.12, 11.12], "Te101": [3.25, 5.75, 11.08], "Te102": [3.61, 0.59, 3.69], "C103": [2.27, 7.75, 9.74]}}, {"charge": "+2", "unpaired_electrons": 0, "carriers": "on or beside the defect", "lowest_of_the_charges_tried_at_fermi_levels": "above 1.95 eV and below 2.06 eV", "formation_energy_in_r2scan_ev": -2.19, "correction_included_in_hse06_ev": 0.27, "bonds_of_the_added_C": "O at 1.23, O at 1.27, O at 1.35 Å", "unpaired_electrons_tried_in_either_method": [0, 2], "starts": {"HSE06": 1, "r²SCAN": 27}, "largest_force_ev_per_angstrom": 0.029, "relaxed_positions_of_atoms_that_moved_over_0.15_angstrom": {"O1": [9.2, 8.43, 3.69], "O3": [8.19, 9.01, 10.86], "O4": [2.05, 1.58, 4.58], "O5": [10.69, 9.2, 10.4], "O6": [7.83, 7.04, 5.73], "O7": [1.56, 7.61, 6.5], "O8": [5.6, 1.8, 8.6], "O9": [10.05, 5.44, 0.58], "O10": [4.96, 6.64, 0.28], "O11": [6.16, 3.17, 10.95], "O12": [9.52, 9.75, 1.19], "O13": [4.47, 10.35, 2.41], "O14": [7.96, 7.35, 0.05], "O15": [1.98, 10.95, 2.3], "O16": [9.7, 0.4, 10.82], "O17": [1.02, 2.82, 6.86], "O19": [8.49, 0.0, 8.46], "O22": [1.06, 9.98, -0.16], "O23": [8.45, 2.58, -0.02], "O24": [11.4, 3.34, 1.82], "O26": [6.6, 0.88, 1.43], "O27": [0.13, 0.99, 0.1], "O28": [8.36, 2.49, 9.54], "O29": [0.4, 4.94, 7.92], "O30": [3.46, 10.97, 4.93], "O31": [8.15, 4.81, 3.37], "O32": [2.31, 0.56, 10.7], "O33": [6.65, 7.4, 8.43], "O34": [3.69, 10.83, -0.15], "O35": [9.22, -0.14, 3.91], "O36": [6.19, 4.97, 6.85], "O37": [6.02, 9.47, 0.43], "O38": [10.15, 2.96, 6.54], "O39": [10.84, 8.13, 7.26], "O40": [8.92, 9.72, 6.01], "O42": [6.29, 9.45, 6.62], "O43": [-0.03, 5.61, 10.78], "O44": [10.85, 10.8, 7.52], "O46": [3.69, 2.75, 10.48], "O47": [0.24, 9.37, 5.03], "O48": [3.68, 2.01, 0.85], "O49": [3.29, 8.14, -1.34], "O50": [5.95, 9.61, 9.64], "O51": [10.93, 2.8, 11.45], "O52": [3.77, 6.33, 6.16], "O53": [5.08, 3.18, 2.75], "O55": [9.52, 6.82, 9.92], "O56": [4.84, 7.69, 4.25], "O57": [4.18, 10.63, 7.81], "O59": [2.23, 7.78, 3.85], "O60": [6.91, 4.89, 9.31], "O61": [2.26, 6.53, 9.3], "O62": [1.82, 8.74, 9.32], "O63": [10.01, 4.6, 8.73], "O64": [6.57, 6.99, 2.5], "O65": [3.19, 1.54, 7.23], "O66": [-0.25, 8.31, 2.51], "O67": [1.6, 5.12, 5.14], "O68": [11.43, 0.88, 5.1], "Te69": [2.53, 4.82, 6.66], "Te70": [-0.17, 4.97, 0.41], "Te71": [6.33, 10.62, 2.06], "Te72": [0.32, 7.38, 4.02], "Te73": [8.23, 6.16, 1.77], "Te75": [3.35, 8.05, 5.4], "Te76": [1.38, 1.09, 6.25], "Te77": [11.18, 6.08, 9.11], "Te78": [0.58, 9.22, 6.87], "Te79": [4.01, 0.89, 11.32], "Te81": [10.32, 9.74, 2.85], "Te82": [9.61, 0.95, 5.43], "Te83": [11.21, 3.13, 8.06], "Te84": [7.63, 8.7, 5.0], "Te85": [10.31, 1.67, 0.3], "Te87": [4.86, 0.74, 7.04], "Te88": [5.51, 4.78, 5.08], "Te89": [9.44, 9.68, 7.87], "Te90": [7.56, 5.9, 7.87], "Te92": [9.8, 8.35, -0.61], "Te94": [7.95, 0.75, 10.08], "Te95": [0.64, -0.57, 10.91], "Te97": [8.01, 3.81, 11.12], "Te98": [2.63, 9.78, 0.9], "Te99": [5.24, 8.91, 8.06], "Te100": [6.53, 8.09, 11.13], "Te101": [3.49, 5.78, 11.12], "Te102": [3.58, 0.61, 3.7], "C103": [2.37, 7.72, 9.75]}}, {"charge": "+1", "unpaired_electrons": 1, "carriers": "on or beside the defect", "formation_energy_in_r2scan_ev": 0.04, "correction_included_in_hse06_ev": 0.02, "bonds_of_the_added_C": "O at 1.26, O at 1.26, O at 1.31 Å", "atoms_with_most_spin": [{"atom": "Te101", "spin": 0.76, "from_the_added_atom_angstrom": 3.0, "bonds": "O at 2.06, O at 2.37 Å"}], "other_minima": [{"uncorrected_energy_over_this_in_hse06_ev": -0.23, "unpaired_electrons": 1, "carriers": "some trapped elsewhere in the film"}], "unpaired_electrons_tried_in_either_method": [1], "starts": {"HSE06": 2, "r²SCAN": 38}, "largest_force_ev_per_angstrom": 0.023, "relaxed_positions_of_atoms_that_moved_over_0.15_angstrom": {"O1": [10.15, 8.55, 3.26], "O3": [7.96, 8.98, 10.9], "O4": [2.1, 1.66, 4.68], "O5": [10.6, 9.28, 10.34], "O6": [7.17, 6.9, 5.77], "O7": [1.22, 7.55, 6.51], "O8": [5.41, 1.31, 8.94], "O9": [9.99, 5.54, 0.71], "O11": [6.04, 3.14, 11.14], "O13": [4.57, 10.34, 2.71], "O14": [7.83, 7.25, 0.1], "O15": [1.96, 10.93, 2.51], "O16": [9.6, 0.51, 10.55], "O17": [0.92, 2.79, 6.96], "O19": [8.15, -0.01, 8.35], "O20": [7.33, 4.77, 0.97], "O21": [0.57, 5.7, 2.54], "O22": [0.81, 10.34, 0.1], "O23": [8.36, 2.5, 0.0], "O24": [11.32, 3.27, 1.68], "O26": [6.45, 0.88, 1.52], "O27": [0.19, 1.31, -0.39], "O28": [7.97, 2.48, 9.52], "O29": [0.3, 4.9, 8.05], "O30": [3.39, 10.98, 5.05], "O31": [8.25, 4.82, 3.42], "O32": [2.48, 0.27, 10.68], "O33": [6.41, 7.53, 8.42], "O34": [3.55, 10.53, 0.04], "O35": [9.37, -0.18, 3.85], "O36": [6.04, 4.87, 7.04], "O37": [5.99, 9.36, 0.67], "O38": [10.07, 2.83, 6.63], "O39": [10.49, 8.16, 6.93], "O40": [8.28, 9.51, 5.97], "O42": [5.69, 9.35, 6.62], "O43": [-0.24, 5.9, 10.74], "O44": [10.42, 10.84, 7.02], "O45": [6.54, 0.89, 4.03], "O47": [0.33, 9.5, 4.92], "O48": [3.54, 1.82, 1.0], "O49": [2.17, 7.96, -0.52], "O50": [5.49, 9.74, 9.64], "O51": [10.69, 2.96, 11.34], "O52": [3.58, 6.35, 6.23], "O53": [5.04, 3.13, 2.78], "O55": [9.31, 6.92, 9.82], "O56": [4.82, 7.82, 4.54], "O57": [3.65, 10.4, 7.73], "O59": [2.21, 7.77, 3.86], "O60": [6.7, 5.13, 9.59], "O61": [2.41, 6.75, 9.62], "O62": [1.56, 8.75, 9.77], "O63": [9.84, 4.54, 8.73], "O65": [3.15, 1.57, 7.31], "O66": [0.45, 8.69, 2.08], "O67": [1.61, 5.05, 4.97], "O68": [11.46, 0.94, 5.06], "Te69": [2.46, 4.76, 6.55], "Te70": [-0.26, 5.0, 0.48], "Te71": [6.36, 10.65, 2.2], "Te72": [0.13, 7.86, 3.72], "Te73": [8.24, 6.15, 1.86], "Te74": [4.75, 7.2, 2.02], "Te75": [3.14, 8.07, 5.45], "Te76": [1.36, 1.1, 6.29], "Te77": [10.94, 6.11, 9.03], "Te78": [0.31, 9.16, 6.82], "Te79": [4.05, 0.49, 11.64], "Te81": [10.49, 10.23, 2.48], "Te82": [9.65, 0.92, 5.47], "Te83": [11.11, 3.09, 8.17], "Te84": [6.7, 8.56, 5.16], "Te85": [10.31, 1.69, 0.07], "Te86": [5.07, 3.15, 9.47], "Te87": [4.67, 0.51, 7.14], "Te88": [5.51, 4.86, 5.21], "Te89": [9.1, 9.7, 7.66], "Te90": [7.33, 5.96, 8.06], "Te91": [9.16, 4.27, 4.99], "Te92": [9.66, 8.48, -0.72], "Te94": [7.75, 0.68, 10.05], "Te95": [0.7, -0.61, 10.83], "Te97": [7.88, 3.76, 11.22], "Te98": [2.23, 9.54, 1.09], "Te99": [4.78, 8.79, 8.28], "Te100": [6.34, 7.86, 11.39], "Te101": [2.77, 4.88, 10.39], "Te102": [3.6, 0.57, 3.75], "C103": [1.99, 7.73, 10.38]}}, {"charge": "0", "unpaired_electrons": 0, "carriers": "on or beside the defect", "lowest_of_the_charges_tried_at_fermi_levels": "above 2.06 eV and below 2.44 eV", "formation_energy_in_r2scan_ev": 0.98, "bonds_of_the_added_C": "O at 1.25, O at 1.26, O at 1.33 Å", "shortest_new_or_shortened_unbridged_contacts_between_the_films_cations": ["Te86–Te101 at 2.73 Å"], "other_minima": [{"uncorrected_energy_over_this_in_hse06_ev": 0.26, "unpaired_electrons": 0}], "unpaired_electrons_tried_in_either_method": [0, 2], "starts": {"HSE06": 2, "r²SCAN": 39}, "largest_force_ev_per_angstrom": 0.023, "relaxed_positions_of_atoms_that_moved_over_0.15_angstrom": {"O1": [10.16, 8.54, 3.23], "O3": [8.02, 8.99, 10.94], "O4": [2.15, 1.7, 4.51], "O5": [10.58, 9.31, 10.3], "O6": [7.21, 6.84, 5.81], "O7": [1.28, 7.62, 6.45], "O8": [5.61, 1.17, 8.74], "O9": [10.0, 5.5, 0.65], "O10": [5.28, 6.82, 0.24], "O11": [5.94, 3.39, 11.27], "O12": [9.54, 10.08, 0.94], "O13": [4.61, 10.27, 2.66], "O14": [7.93, 7.29, 0.16], "O15": [1.98, 10.96, 2.28], "O16": [9.43, 0.58, 10.33], "O17": [1.16, 2.91, 6.74], "O18": [2.26, 3.61, 2.33], "O19": [8.06, 0.06, 8.16], "O20": [7.38, 4.8, 1.03], "O21": [0.5, 5.65, 2.45], "O22": [0.84, 10.25, -0.09], "O23": [8.3, 2.54, 0.01], "O24": [11.3, 3.19, 1.68], "O26": [6.47, 0.9, 1.54], "O27": [0.11, 1.25, -0.62], "O28": [7.78, 2.6, 9.52], "O29": [0.19, 5.04, 7.59], "O30": [3.18, 10.92, 4.9], "O31": [8.2, 4.85, 3.48], "O32": [2.46, 0.25, 10.58], "O33": [6.55, 7.6, 8.34], "O34": [3.58, 10.63, -0.06], "O35": [9.43, -0.2, 3.83], "O36": [5.84, 4.92, 7.02], "O37": [6.01, 9.39, 0.62], "O38": [10.1, 2.79, 6.65], "O39": [10.59, 8.28, 7.04], "O40": [8.36, 9.45, 6.0], "O41": [3.84, 3.8, 5.69], "O42": [5.74, 9.32, 6.55], "O43": [-0.07, 5.93, 10.64], "O44": [10.42, 10.97, 7.0], "O45": [6.53, 0.84, 4.04], "O46": [3.65, 2.53, 10.61], "O47": [0.31, 9.52, 4.87], "O49": [2.5, 8.01, -0.79], "O50": [5.58, 9.73, 9.57], "O51": [10.63, 2.92, 11.29], "O52": [3.6, 6.35, 6.05], "O54": [6.46, 3.27, 4.92], "O55": [9.34, 6.9, 9.9], "O56": [4.92, 7.85, 4.45], "O57": [3.72, 10.36, 7.66], "O59": [2.27, 7.82, 3.78], "O60": [6.42, 5.25, 9.54], "O61": [2.49, 6.59, 9.41], "O62": [1.56, 8.57, 9.51], "O63": [9.94, 4.53, 8.79], "O65": [3.29, 1.54, 7.24], "O66": [0.46, 8.7, 2.03], "O67": [1.55, 5.14, 4.89], "O68": [11.51, 0.99, 5.03], "Te69": [2.29, 4.8, 6.53], "Te70": [-0.27, 4.89, 0.51], "Te71": [6.39, 10.65, 2.17], "Te72": [0.18, 7.88, 3.67], "Te73": [8.3, 6.16, 1.91], "Te74": [4.83, 7.22, 2.02], "Te75": [3.22, 8.1, 5.36], "Te76": [1.58, 1.15, 6.18], "Te77": [10.93, 6.21, 9.04], "Te78": [0.4, 9.23, 6.77], "Te79": [4.04, 0.65, 11.48], "Te81": [10.56, 10.22, 2.48], "Te82": [9.73, 0.9, 5.47], "Te83": [11.22, 3.21, 8.09], "Te84": [6.81, 8.51, 5.15], "Te85": [10.18, 1.6, -0.16], "Te86": [4.95, 3.6, 9.61], "Te87": [4.85, 0.48, 7.14], "Te88": [5.34, 4.82, 5.16], "Te89": [9.13, 9.82, 7.68], "Te90": [7.21, 5.92, 7.96], "Te91": [9.15, 4.25, 5.0], "Te92": [9.72, 8.53, -0.66], "Te94": [7.47, 0.76, 9.8], "Te95": [0.71, -0.66, 10.68], "Te97": [7.83, 3.79, 11.28], "Te98": [2.33, 9.59, 0.9], "Te99": [4.83, 8.78, 8.23], "Te100": [6.41, 7.84, 11.39], "Te101": [2.57, 4.75, 10.3], "Te102": [3.61, 0.51, 3.64], "C103": [2.13, 7.64, 10.14]}}, {"charge": "−1", "unpaired_electrons": 1, "carriers": "some trapped elsewhere in the film", "formation_energy_in_r2scan_ev": 3.28, "correction_included_in_hse06_ev": -0.01, "bonds_of_the_added_C": "O at 1.25, O at 1.28, O at 1.30 Å", "shortest_new_or_shortened_unbridged_contacts_between_the_films_cations": ["Te86–Te101 at 2.71 Å"], "atoms_with_most_spin": [{"atom": "Te101", "spin": 0.67, "from_the_added_atom_angstrom": 3.2, "bonds": "Te at 2.71 Å"}, {"atom": "O61", "spin": 0.13, "from_the_added_atom_angstrom": 1.2, "bonds": "C at 1.25 Å"}], "other_minima": [{"uncorrected_energy_over_this_in_hse06_ev": 0.18, "unpaired_electrons": 1}], "unpaired_electrons_tried_in_either_method": [1, 3], "starts": {"HSE06": 2, "r²SCAN": 37}, "largest_force_ev_per_angstrom": 0.038, "relaxed_positions_of_atoms_that_moved_over_0.15_angstrom": {"O1": [9.61, 8.45, 3.19], "O3": [8.03, 9.1, 10.99], "O4": [2.22, 1.63, 4.44], "O5": [10.46, 9.79, 10.49], "O6": [7.22, 6.78, 5.83], "O7": [1.25, 7.67, 6.35], "O8": [5.74, 1.15, 8.71], "O9": [10.04, 5.61, 0.66], "O10": [5.3, 6.91, 0.31], "O11": [5.96, 3.31, 11.34], "O12": [9.58, 10.14, 0.97], "O13": [4.81, 10.17, 2.9], "O14": [7.99, 7.39, 0.22], "O15": [2.01, 10.58, 2.44], "O16": [9.6, 0.86, 10.24], "O17": [1.28, 2.82, 6.76], "O18": [2.27, 3.68, 2.29], "O19": [8.2, 0.11, 8.14], "O20": [7.38, 4.88, 1.03], "O22": [0.78, 10.43, -0.01], "O23": [8.43, 2.64, 0.03], "O24": [11.38, 3.4, 1.7], "O26": [6.46, 0.92, 1.63], "O27": [0.3, 1.5, -0.65], "O28": [7.78, 2.69, 9.5], "O29": [0.26, 4.95, 7.54], "O30": [3.19, 10.9, 4.93], "O31": [8.24, 4.86, 3.48], "O32": [2.65, -0.08, 10.69], "O33": [6.65, 7.59, 8.39], "O34": [3.65, 10.68, 0.36], "O35": [9.46, -0.13, 3.86], "O36": [5.82, 4.91, 7.12], "O37": [6.07, 9.46, 0.69], "O38": [10.07, 2.84, 6.72], "O39": [10.56, 8.2, 7.11], "O40": [8.36, 9.41, 6.0], "O42": [5.77, 9.25, 6.58], "O43": [-0.11, 5.96, 10.79], "O44": [10.5, 10.81, 6.99], "O45": [6.59, 0.88, 4.13], "O46": [3.74, 2.23, 10.56], "O47": [0.11, 9.55, 4.86], "O49": [2.78, 8.71, -1.23], "O50": [5.69, 9.75, 9.58], "O51": [10.76, 3.1, 11.28], "O52": [3.6, 6.32, 6.19], "O53": [4.95, 3.06, 2.89], "O54": [6.5, 3.34, 4.99], "O55": [9.51, 7.16, 9.8], "O56": [4.9, 7.75, 4.5], "O57": [3.79, 10.32, 7.71], "O58": [4.24, 5.55, 2.54], "O59": [2.3, 7.7, 3.84], "O60": [6.44, 5.26, 9.64], "O61": [2.29, 7.13, 9.12], "O62": [0.77, 8.56, 9.8], "O63": [10.0, 4.64, 8.83], "O64": [6.65, 7.05, 2.7], "O65": [3.38, 1.46, 7.24], "O66": [0.28, 8.39, 2.12], "O67": [1.58, 5.04, 5.02], "O68": [11.56, 1.07, 5.06], "Te69": [2.25, 4.62, 6.68], "Te70": [-0.23, 5.07, 0.41], "Te71": [6.51, 10.68, 2.25], "Te72": [0.36, 7.47, 3.71], "Te73": [8.33, 6.24, 1.92], "Te74": [4.84, 7.26, 2.1], "Te75": [3.21, 8.02, 5.5], "Te76": [1.7, 1.07, 6.13], "Te77": [11.04, 6.33, 9.11], "Te78": [0.3, 9.29, 6.69], "Te79": [4.15, 0.55, 11.6], "Te80": [3.89, 3.8, 1.42], "Te81": [10.48, 9.95, 2.67], "Te82": [9.78, 0.92, 5.47], "Te83": [11.16, 3.25, 8.16], "Te84": [6.8, 8.44, 5.15], "Te85": [10.32, 1.73, -0.2], "Te86": [4.89, 3.53, 9.72], "Te87": [4.94, 0.41, 7.16], "Te89": [9.15, 9.73, 7.68], "Te90": [7.23, 5.86, 8.05], "Te91": [9.18, 4.29, 5.0], "Te92": [9.78, 8.82, -0.56], "Te93": [6.79, 2.47, 3.14], "Te94": [7.58, 0.83, 9.75], "Te95": [0.71, -0.52, 10.69], "Te97": [7.82, 3.86, 11.31], "Te98": [2.26, 9.52, 0.76], "Te99": [4.92, 8.74, 8.3], "Te100": [6.45, 7.91, 11.47], "Te101": [2.7, 4.92, 10.49], "Te102": [3.64, 0.32, 3.59], "C103": [1.93, 7.99, 9.94]}}, {"charge": "−2", "unpaired_electrons": 0, "carriers": "some trapped elsewhere in the film", "lowest_of_the_charges_tried_at_fermi_levels": "above 2.44 eV and below 2.74 eV", "formation_energy_in_r2scan_ev": 4.79, "correction_included_in_hse06_ev": 0.22, "bonds_of_the_added_C": "O at 1.23, O at 1.30, O at 1.30 Å", "shortest_new_or_shortened_unbridged_contacts_between_the_films_cations": ["Te86–Te101 at 2.65 Å"], "trapped_pairs": [{"what": "a pair of electrons", "mainly_on": [{"atom": "Te101", "share": 0.6, "from_the_added_atom_angstrom": 3.6, "bonds": "Te at 2.65 Å"}]}, {"what": "a pair of electrons", "mainly_on": [{"atom": "Te101", "share": 0.68, "from_the_added_atom_angstrom": 3.6, "bonds": "Te at 2.65 Å"}]}], "other_minima": [{"uncorrected_energy_over_this_in_hse06_ev": 0.94, "unpaired_electrons": 0, "carriers": "on or beside the defect"}], "unpaired_electrons_tried_in_either_method": [0, 2], "starts": {"HSE06": 2, "r²SCAN": 37}, "largest_force_ev_per_angstrom": 0.02, "relaxed_positions_of_atoms_that_moved_over_0.15_angstrom": {"O1": [9.28, 8.46, 3.62], "O2": [10.85, 4.6, 4.44], "O3": [7.99, 9.01, 11.06], "O4": [2.24, 1.69, 4.42], "O5": [10.42, 9.57, 10.52], "O6": [7.79, 6.95, 5.66], "O7": [1.37, 7.56, 6.47], "O8": [6.02, 1.26, 8.35], "O9": [9.95, 5.47, 0.74], "O10": [5.29, 6.89, 0.35], "O11": [5.88, 3.28, 11.29], "O12": [9.54, 9.82, 1.17], "O13": [4.72, 10.18, 2.89], "O14": [7.91, 7.28, 0.16], "O15": [1.84, 10.51, 2.52], "O16": [9.52, 0.71, 10.41], "O17": [1.43, 2.82, 6.78], "O18": [2.24, 3.7, 2.23], "O19": [8.42, 0.14, 8.17], "O20": [7.26, 4.82, 1.08], "O22": [0.67, 10.27, 0.04], "O23": [8.31, 2.59, 0.07], "O24": [11.33, 3.32, 1.83], "O26": [6.36, 0.89, 1.58], "O27": [0.16, 1.35, -0.38], "O28": [7.87, 2.69, 9.54], "O29": [0.34, 4.93, 7.53], "O30": [3.15, 10.98, 4.86], "O31": [8.27, 4.8, 3.46], "O32": [2.56, -0.16, 10.78], "O33": [7.03, 7.62, 8.3], "O34": [3.47, 10.76, 0.56], "O35": [9.35, -0.14, 3.89], "O36": [6.02, 5.09, 7.05], "O37": [5.97, 9.45, 0.65], "O38": [10.12, 2.88, 6.75], "O39": [10.76, 8.18, 7.38], "O40": [8.9, 9.6, 5.99], "O42": [6.29, 9.43, 6.46], "O43": [-0.14, 6.04, 11.02], "O44": [10.79, 10.83, 7.41], "O45": [6.5, 0.88, 4.08], "O46": [3.93, 1.86, 10.16], "O47": [0.1, 9.36, 5.04], "O49": [2.88, 8.76, -1.06], "O50": [5.87, 9.78, 9.38], "O51": [10.7, 2.99, 11.39], "O52": [3.71, 6.31, 6.14], "O54": [6.51, 3.35, 4.95], "O55": [9.48, 6.99, 9.79], "O56": [4.81, 7.71, 4.3], "O57": [4.06, 10.34, 7.46], "O59": [2.17, 7.69, 3.87], "O60": [6.59, 5.32, 9.65], "O61": [2.98, 8.1, 8.92], "O62": [1.0, 8.62, 9.75], "O63": [10.19, 4.53, 8.97], "O64": [6.62, 7.07, 2.69], "O65": [3.57, 1.48, 7.11], "O66": [-0.19, 8.28, 2.48], "O67": [1.63, 5.05, 5.05], "O68": [11.55, 1.01, 5.04], "Te69": [2.33, 4.64, 6.7], "Te70": [-0.29, 4.97, 0.52], "Te71": [6.4, 10.67, 2.21], "Te72": [0.28, 7.34, 4.02], "Te73": [8.25, 6.17, 1.93], "Te75": [3.3, 8.0, 5.42], "Te76": [1.91, 1.05, 6.13], "Te77": [11.12, 6.25, 9.25], "Te78": [0.5, 9.2, 6.88], "Te79": [4.12, 0.47, 11.58], "Te80": [3.88, 3.89, 1.4], "Te81": [10.39, 9.77, 2.88], "Te82": [9.78, 0.92, 5.45], "Te83": [11.3, 3.19, 8.13], "Te84": [7.54, 8.64, 5.02], "Te85": [10.17, 1.67, -0.05], "Te86": [4.72, 3.51, 9.72], "Te87": [5.15, 0.42, 6.89], "Te89": [9.35, 9.79, 7.86], "Te90": [7.47, 5.85, 8.12], "Te91": [9.15, 4.26, 5.04], "Te92": [9.69, 8.62, -0.51], "Te94": [7.54, 0.82, 9.68], "Te95": [0.59, -0.56, 10.8], "Te96": [0.62, 3.97, 3.51], "Te97": [7.75, 3.81, 11.3], "Te98": [2.18, 9.45, 0.8], "Te99": [5.27, 8.77, 8.0], "Te100": [6.32, 7.81, 11.48], "Te101": [2.65, 4.91, 10.61], "Te102": [3.52, 0.32, 3.44], "C103": [2.27, 8.37, 9.89]}}, {"charge": "−3", "unpaired_electrons": 1, "carriers": "some trapped elsewhere in the film", "formation_energy_in_r2scan_ev": 7.33, "correction_included_in_hse06_ev": 0.39, "bonds_of_the_added_C": "O at 1.23, O at 1.29, O at 1.30 Å", "shortest_new_or_shortened_unbridged_contacts_between_the_films_cations": ["Te86–Te101 at 2.63 Å"], "atoms_with_most_spin": [{"atom": "Te86", "spin": 0.52, "from_the_added_atom_angstrom": 5.1, "bonds": "O at 1.91, Te at 2.63 Å"}, {"atom": "Te101", "spin": 0.13, "from_the_added_atom_angstrom": 3.5, "bonds": "Te at 2.63 Å"}, {"atom": "O11", "spin": 0.12, "from_the_added_atom_angstrom": 6.6, "bonds": "Te at 1.85 Å"}], "trapped_pairs": [{"what": "a pair of electrons", "mainly_on": [{"atom": "Te101", "share": 0.54, "from_the_added_atom_angstrom": 3.5, "bonds": "Te at 2.63 Å"}]}, {"what": "a pair of electrons", "mainly_on": [{"atom": "Te101", "share": 0.63, "from_the_added_atom_angstrom": 3.5, "bonds": "Te at 2.63 Å"}]}], "unpaired_electrons_tried_in_either_method": [1], "starts": {"HSE06": 1, "r²SCAN": 32}, "largest_force_ev_per_angstrom": 0.051, "relaxed_positions_of_atoms_that_moved_over_0.15_angstrom": {"O1": [9.32, 8.49, 3.63], "O2": [10.89, 4.61, 4.48], "O3": [7.96, 8.99, 11.1], "O4": [2.26, 1.72, 4.4], "O5": [10.44, 9.51, 10.53], "O6": [7.82, 6.98, 5.58], "O7": [1.37, 7.6, 6.48], "O8": [5.95, 1.26, 8.42], "O9": [9.84, 5.37, 0.83], "O10": [5.24, 6.84, 0.36], "O11": [5.82, 2.93, 11.57], "O12": [9.58, 9.82, 1.17], "O13": [4.71, 10.18, 2.84], "O14": [7.87, 7.22, 0.18], "O15": [1.88, 10.57, 2.46], "O16": [9.48, 0.67, 10.45], "O17": [1.47, 2.86, 6.74], "O18": [2.28, 3.75, 2.25], "O19": [8.37, 0.16, 8.18], "O20": [7.16, 4.8, 1.26], "O22": [0.73, 10.25, -0.01], "O24": [11.38, 3.31, 1.85], "O26": [6.4, 0.87, 1.53], "O27": [0.2, 1.34, -0.48], "O28": [7.82, 2.65, 9.64], "O29": [0.31, 4.97, 7.44], "O30": [3.18, 11.0, 4.83], "O31": [8.31, 4.81, 3.53], "O32": [2.57, -0.19, 10.73], "O33": [7.11, 7.68, 8.19], "O34": [3.53, 10.89, 0.49], "O35": [9.39, -0.12, 3.9], "O36": [6.11, 5.06, 7.07], "O37": [5.93, 9.4, 0.66], "O38": [10.15, 2.86, 6.8], "O39": [10.77, 8.21, 7.42], "O40": [8.92, 9.62, 6.0], "O42": [6.3, 9.47, 6.41], "O43": [-0.32, 6.21, 11.17], "O44": [10.76, 10.89, 7.42], "O45": [6.49, 0.88, 4.04], "O46": [3.62, 1.92, 10.02], "O47": [0.09, 9.39, 5.05], "O48": [3.41, 2.12, 0.62], "O49": [3.0, 8.81, -1.1], "O50": [5.92, 9.79, 9.33], "O51": [10.72, 2.97, 11.41], "O52": [3.73, 6.37, 6.17], "O55": [9.42, 6.97, 9.73], "O56": [4.79, 7.75, 4.3], "O57": [4.07, 10.34, 7.44], "O59": [2.17, 7.72, 3.88], "O60": [6.56, 5.5, 9.72], "O61": [3.1, 8.01, 8.91], "O62": [1.12, 8.59, 9.71], "O63": [10.26, 4.51, 9.03], "O64": [6.6, 7.16, 2.7], "O65": [3.6, 1.5, 7.07], "O66": [-0.19, 8.29, 2.48], "O67": [1.69, 5.1, 5.01], "O68": [11.58, 1.03, 5.05], "Te69": [2.37, 4.7, 6.69], "Te70": [-0.36, 4.96, 0.56], "Te71": [6.4, 10.65, 2.17], "Te72": [0.28, 7.34, 4.02], "Te73": [8.22, 6.16, 1.98], "Te75": [3.29, 8.04, 5.43], "Te76": [1.92, 1.09, 6.11], "Te77": [11.11, 6.26, 9.3], "Te78": [0.49, 9.23, 6.89], "Te79": [4.08, 0.64, 11.46], "Te80": [3.9, 3.94, 1.34], "Te81": [10.44, 9.79, 2.88], "Te82": [9.82, 0.92, 5.48], "Te83": [11.39, 3.22, 8.13], "Te84": [7.58, 8.67, 4.98], "Te85": [10.19, 1.64, -0.05], "Te86": [4.32, 3.62, 9.54], "Te87": [5.17, 0.43, 6.91], "Te89": [9.33, 9.84, 7.87], "Te91": [9.2, 4.26, 5.09], "Te92": [9.66, 8.6, -0.5], "Te94": [7.48, 0.8, 9.71], "Te95": [0.62, -0.6, 10.75], "Te96": [0.69, 3.98, 3.51], "Te97": [7.52, 3.66, 11.45], "Te98": [2.31, 9.52, 0.74], "Te99": [5.33, 8.77, 7.96], "Te100": [6.29, 7.74, 11.49], "Te101": [2.31, 4.94, 10.62], "Te102": [3.55, 0.35, 3.43], "C103": [2.38, 8.35, 9.86]}}, {"charge": "−4", "unpaired_electrons": 0, "carriers": "some trapped elsewhere in the film", "lowest_of_the_charges_tried_at_fermi_levels": "above 2.74 eV", "formation_energy_in_r2scan_ev": 9.22, "correction_included_in_hse06_ev": 0.63, "bonds_of_the_added_C": "O at 1.24, O at 1.30, O at 1.31 Å", "shortest_new_or_shortened_unbridged_contacts_between_the_films_cations": ["Te86–Te101 at 2.70 Å", "Te80–Te101 at 2.77 Å"], "trapped_pairs": [{"what": "a pair of electrons", "mainly_on": [{"atom": "Te101", "share": 0.49, "from_the_added_atom_angstrom": 3.4, "bonds": "Te at 2.70, Te at 2.77 Å"}]}, {"what": "a pair of electrons", "mainly_on": [{"atom": "Te86", "share": 0.4, "from_the_added_atom_angstrom": 4.5, "bonds": "O at 1.93, Te at 2.70 Å"}, {"atom": "Te101", "share": 0.15, "from_the_added_atom_angstrom": 3.4, "bonds": "Te at 2.70, Te at 2.77 Å"}]}], "unpaired_electrons_tried_in_either_method": [0], "starts": {"HSE06": 1, "r²SCAN": 27}, "largest_force_ev_per_angstrom": 0.035, "relaxed_positions_of_atoms_that_moved_over_0.15_angstrom": {"O1": [9.23, 8.56, 3.63], "O2": [10.99, 4.67, 4.64], "O3": [8.07, 8.91, 10.95], "O4": [2.2, 1.55, 4.36], "O5": [10.48, 9.51, 10.42], "O6": [7.87, 6.97, 5.55], "O7": [1.26, 7.56, 6.46], "O8": [5.76, 1.2, 8.48], "O9": [9.83, 5.41, 0.73], "O10": [5.34, 6.96, 0.33], "O11": [5.79, 2.81, 11.65], "O12": [9.55, 9.85, 1.14], "O13": [4.78, 10.15, 2.76], "O14": [7.95, 7.22, 0.14], "O15": [2.03, 10.55, 2.25], "O16": [9.37, 0.57, 10.48], "O17": [1.42, 2.93, 6.61], "O18": [2.26, 3.67, 2.28], "O19": [8.25, 0.17, 8.18], "O20": [7.17, 4.8, 1.28], "O21": [0.58, 5.76, 2.73], "O22": [0.84, 10.29, -0.19], "O24": [11.33, 3.3, 1.81], "O25": [9.3, 2.54, 4.46], "O26": [6.37, 1.0, 1.79], "O27": [0.15, 1.33, -0.69], "O28": [7.8, 2.59, 9.62], "O29": [0.22, 4.32, 8.73], "O30": [3.21, 10.79, 4.79], "O31": [8.39, 4.85, 3.57], "O32": [2.55, -0.15, 10.46], "O33": [7.06, 7.73, 8.13], "O34": [3.7, 10.9, 0.14], "O35": [9.43, -0.01, 3.89], "O36": [5.95, 5.22, 7.09], "O37": [6.15, 9.54, 0.58], "O38": [10.12, 2.88, 6.9], "O39": [10.63, 8.26, 7.29], "O40": [8.72, 9.7, 6.0], "O41": [3.98, 3.78, 6.03], "O42": [6.02, 9.27, 6.36], "O43": [-0.22, 6.07, 10.95], "O44": [10.63, 10.96, 7.37], "O45": [6.65, 0.76, 4.3], "O46": [3.29, 2.14, 9.84], "O47": [0.07, 9.39, 4.98], "O48": [3.21, 2.13, 0.4], "O49": [2.96, 8.78, -1.44], "O50": [5.99, 9.88, 9.26], "O51": [10.69, 2.94, 11.37], "O52": [3.63, 6.32, 6.17], "O53": [5.09, 3.11, 3.62], "O54": [6.83, 3.33, 5.37], "O55": [9.55, 7.03, 9.73], "O56": [4.73, 7.64, 4.26], "O57": [3.93, 10.24, 7.53], "O58": [4.15, 5.61, 2.48], "O59": [2.12, 7.71, 3.83], "O60": [6.57, 5.63, 9.73], "O61": [2.46, 6.89, 9.16], "O62": [0.96, 8.48, 9.53], "O63": [9.7, 4.54, 9.13], "O64": [6.6, 7.15, 2.69], "O65": [3.46, 1.4, 7.05], "O66": [-0.27, 8.29, 2.42], "O67": [1.83, 5.03, 4.85], "O68": [11.59, 1.05, 5.11], "Te69": [2.37, 4.73, 6.65], "Te70": [-0.39, 4.93, 0.55], "Te71": [6.49, 10.66, 2.2], "Te72": [0.22, 7.37, 3.95], "Te73": [8.23, 6.17, 1.95], "Te75": [3.26, 7.99, 5.37], "Te76": [1.7, 1.15, 6.12], "Te77": [11.1, 5.97, 9.12], "Te78": [0.41, 9.2, 6.83], "Te79": [3.97, 0.84, 11.17], "Te80": [3.88, 3.89, 1.29], "Te81": [10.37, 9.83, 2.8], "Te82": [9.8, 0.98, 5.51], "Te83": [10.62, 2.9, 8.69], "Te84": [7.53, 8.63, 4.93], "Te85": [10.17, 1.57, -0.08], "Te86": [4.06, 3.85, 9.41], "Te87": [5.0, 0.32, 6.94], "Te88": [5.47, 4.68, 5.25], "Te89": [9.24, 9.86, 7.85], "Te90": [7.42, 5.9, 8.15], "Te91": [9.26, 4.35, 5.16], "Te92": [9.78, 8.48, -0.72], "Te93": [6.81, 2.4, 3.4], "Te94": [7.31, 0.76, 9.71], "Te95": [0.62, -0.61, 10.57], "Te96": [0.72, 3.98, 3.5], "Te97": [7.43, 3.6, 11.49], "Te98": [2.47, 9.59, 0.47], "Te99": [5.29, 8.73, 8.04], "Te100": [6.4, 7.81, 11.45], "Te101": [2.64, 5.0, 11.39], "Te102": [3.6, 0.29, 3.48], "C103": [2.09, 7.9, 9.77]}}]}